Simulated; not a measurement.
{"formula": "ScGaSi", "space_group": "Cmcm", "property": "Bader charges", "method": {"name": "r²SCAN, with Bader's analysis of the density", "program": "our DFT code", "known_error": "In our tests on over 100 crystals, our DFT code's and VASP's mean charges of an element differed by 0.01 e in the median, and by about 0.3 e at most, in perchlorates, where our DFT code's match a calculation with all the electrons."}, "notes": ["A Bader charge is not an oxidation state: in a salt it's usually smaller, and in an alloy it also counts how the atoms share the space.", "Our own script averages the atoms' charges, and gives any maximum of the density on a bond between two like atoms of a non-metal or metalloid to those atoms.", "Electrons between the atoms, as in an electride, count as an atom's unless the density has a maximum there."], "structure": {"cell": {"a": 4.002, "b": 14.325, "c": 3.658}, "sites": [["Sc", "4c", 0, 0.0915, 0.25], ["Ga", "4c", 0, 0.7401, 0.25], ["Si", "4c", 0, 0.4418, 0.25]], "relaxed_in": "r²SCAN", "starting_structure": "a calculated one from the Alexandria database"}, "values": {"mean_charges_e": {"Sc": 1.45, "Ga": -0.36, "Si": -1.09}, "mean_basin_volumes_Å3": {"Sc": 11.1, "Ga": 19.7, "Si": 21.6}}, "ground_state": {"method": "r²SCAN", "program": "our DFT code", "energy_above_hull_meV_per_atom": 91, "magnetic_order": "none"}, "run_times": {"this_property": ["Our DFT code, r²SCAN single point with Bader charges (6 atoms, 880 k-points): 30 s on 4 vCPUs (Intel Xeon)."]}}